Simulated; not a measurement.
{"formula": "RhPt6Zn", "space_group": "P4/mmm", "property": "magnetic ground state among collinear orders", "method": {"name": "r²SCAN", "program": "dft", "known_error": "On metals with no moment on V to Ni or in an f shell in our tests, it told rightly whether a magnet has a net moment or is an antiferromagnet in 4 of 7, gave moments to 7 of 18 that have no magnetic order, and made weak magnets' moments several times too large. Its competing phases and elements may have used any of our builds. Put on one zero, their energies agreed within 0.13 meV per atom in nine of ten, but about one magnetic run in fifty ended in another state."}, "notes": ["The moments are spins alone, and a site's is that within a sphere whose radius is about 0.4 of its atom's shortest bond.", "A label such as Pt1 counts that element's sites, in the structure's order.", "The values with spin–orbit coupling rest on a further run, with no atom moved and the spins started along c. All the others leave it out.", "The magnetic orders were compared without spin–orbit coupling, which is strong on Rh, and can change which is lowest.", "r²SCAN can give a metal moments that are too large, or that the real one lacks, and can choose the wrong order."], "caution": "Some of these results are doubtful; see the notes after them.", "values": {"magnetic_order": "ferromagnetic", "kind_of_order_is_decided_in_this_method": true, "net_moment_μB_per_formula_unit": 2.61, "magnetisation_T": 0.26, "site_moments_μB": {"Rh": 1.08, "Pt1": 0.26, "Pt2": 0.22, "Pt3": 0.29}, "spin_polarisation_at_fermi_level_percent": -10, "with_spin_orbit": {"sizes_of_spin_moments_μB": {"Rh": 0.79, "Pt": 0.17}, "net_spin_moment_μB_per_formula_unit": 1.76}, "without_it_on_the_same_k_points": {"sizes_of_spin_moments_μB": {"Rh": 0.95, "Pt": 0.23}, "net_spin_moment_μB_per_formula_unit": 2.21}, "list_of_orders": [{"order": "parallel spins", "energy_meV_per_magnetic_atom": 0}, {"order": "spins opposed in none of the Rh–Rh pairs at 3.90 Å and half at 7.82 Å", "energy_meV_per_magnetic_atom": 17.6}, {"order": "spins opposed in none of the Rh–Rh pairs at 3.90 Å and all at 7.82 Å (0.8 μB on Rh)", "energy_meV_per_magnetic_atom": 30}, {"order": "spins opposed in all of the Rh–Rh pairs at 3.90 Å and all at 7.82 Å", "energy_meV_per_magnetic_atom": 44}]}, "structure": {"cell": {"a": 3.91, "c": 7.799}, "sites": [["Rh", "1a", 0, 0, 0], ["Pt", "1c", 0.5, 0.5, 0], ["Pt", "1d", 0.5, 0.5, 0.5], ["Pt", "4i", 0, 0.5, 0.2514], ["Zn", "1b", 0, 0, 0.5]], "relaxed_in": "r²SCAN", "starting_structure": "a calculated one from the Alexandria database"}, "ground_state": {"method": "r²SCAN", "program": "dft", "energy_above_hull_meV_per_atom": 14}, "notes_on_the_results": {"notes": ["By their coarse meshes of k-points, the list's energies can be several meV off.", "The polarisation is averaged over about 0.1 eV, and is negative since it favours the minority spin.", "This is the lowest state found from eight collinear starts. The list's distances and energies, per Rh, are from rougher runs with fewer k-points, on the structure relaxed from parallel spins. With the two compared states relaxed and with the full k-points, the best other state of short period (spins opposed in none of the pairs at 3.90 Å and all at 7.82 Å) lies 31 meV per Rh higher. An order that turns over less often, as with two layers up and two down, or unevenly, as with one spin in four, lies closer to parallel spins, at +17.9 meV per Rh with the full k-points, but isn't counted as the best other state. The list leaves out further states, from +47 up."]}}